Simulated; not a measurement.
{"material": "amorphous Ti₀.₆Al₀.₄O₁.₈ on GaN", "family": "amorphous insulators on GaN and silicon carbide", "design": {"channel": "GaN", "host": "Ti", "guest": "Al", "share": 0.4, "nitrogen": 0}, "what": "one periodic stack of amorphous Ti₀.₆Al₀.₄O₁.₈ and GaN(0001), with two interfaces", "formula": "Al16Ga120Ti24H18N120O81", "method": "Quenched from the melt with the learned potential PET-MAD, and partly relaxed in r²SCAN with the channel's inner planes held. The barriers use this stack's line-up, HSE06 edges for the channel, and dielectric-dependent PBE0 edges for the vibrating glass. The channel is two mirrored halves, whose backs are capped with hydrogen and face each other across a gap.", "check_against_measurements": {"summary": "Barriers for holes were compared with 18 photoemission values from three groups, mostly of simple oxides on GaN. A change of insulator within one group's values was 0.63 eV off, against 1.03 eV for predicting no change, but among the metal oxides alone it was hardly better than predicting no change. Barriers for electrons failed the same check (1.6 eV off, no better than no change), and oxynitrides, the interface's own dipole and the other properties are unchecked.", "properties": {"barrier for holes": {"bar": "missed, with an error in a change of 0.63 eV, where 0.5 was allowed and predicting no change gives 1.03", "least_change_taken_as_resolved": "0.65 eV"}}, "failed": {"barrier for electrons": "an error in a change of 1.63 eV, against a bar of 0.50 and 1.60 for predicting no change"}}, "known_limit": "Against 12 measured cases on GaN and SiC, ten of this method's conduction edges were within about 0.8 eV, as often high as low. MgO's was about 3 eV too low, and that of an oxide of Al and Ti 1.5 eV too high. So a change in the barrier for electrons between insulators was no better than predicting none.", "caveats": ["By our own rule, a cell is partly crystallised if its cations' strongest Bragg peak is over half a perfect crystal's. Glassy ones have 0.15 to 0.4 of it, and some lie between.", "The hybrid's gaps of these glasses can miss those of real films by about 2 eV either way. Silica's is 9.9 eV against a measured 8.9 (Afanas'ev and Stesmans, 2000), and MgO's barriers on GaN are 2.3 eV for holes and 0.1 for electrons, against a measured 1.2 and 2.8 (Supardan and colleagues, 2019)."], "why_null": "On GaN, this method put the conduction edge about 3 eV too low for MgO, and 1.5 eV too high for an oxide of Al and Ti, so it gives no barrier for electrons for insulators like those.", "against_photoemission": "This very pair wasn't compared. In the check's Al₀.₆₄Ti₀.₃₆O₁.₆₈ on GaN, the insulator's conduction edge over the channel's valence edge is 1.55 eV above one group's measured value, and the barrier for holes is 0.66 eV above one group's measured value. This design may miss by another amount.", "quench_ps": 13.8, "partly_crystallised": false, "strongest_bragg_peak_of_the_cations": 0.221, "barriers_ev": {"electrons": null, "holes": 1.163}, "r2scan_gap_at_one_k_point_ev": 1.873, "largest_force_left_ev_angstrom": 0.11, "structure_from_learned_potential": {"lattice_angstrom": [[9.567, 5.524, 0.0], [-9.567, 5.524, 0.0], [0.0, 0.0, 45.253]], "sites_fractional": [["Ga", 0.9957, 0.5041, 0.6191], ["Ga", 0.1644, 0.8313, 0.6177], ["Ga", 0.996, 0.0003, 0.6178], ["Ga", 0.1686, 0.3359, 0.6193], ["Ga", 0.3305, 0.6662, 0.6187], ["Ga", 0.325, 0.1602, 0.6265], ["Ga", 0.4939, 0.4999, 0.619], ["Ga", 0.6583, 0.8353, 0.62], ["Ga", 0.4977, 0.0039, 0.6188], ["Ga", 0.6623, 0.3385, 0.6197], ["Ga", 0.8263, 0.6653, 0.6185], ["Ga", 0.8322, 0.1662, 0.6133], ["N", 0.1643, 0.6652, 0.6046], ["N", 0.3281, 0.0016, 0.6059], ["N", 0.1665, 0.1665, 0.6068], ["N", 0.3319, 0.5013, 0.6038], ["N", 0.4938, 0.8368, 0.6049], ["N", 0.4896, 0.3272, 0.6073], ["N", 0.6619, 0.67, 0.6058], ["N", 0.827, 0.9984, 0.6042], ["N", 0.6675, 0.1721, 0.6061], ["N", 0.827, 0.4993, 0.6044], ["N", 0.9956, 0.8315, 0.6057], ["N", 0.9987, 0.3357, 0.6067], ["Ga", 0.1672, 0.6668, 0.562], ["Ga", 0.3324, 0.0013, 0.563], ["Ga", 0.1687, 0.167, 0.5634], ["Ga", 0.3338, 0.5006, 0.5618], ["Ga", 0.499, 0.8336, 0.5623], ["Ga", 0.497, 0.3313, 0.5636], ["Ga", 0.6658, 0.6671, 0.5626], ["Ga", 0.8322, 0.9983, 0.5613], ["Ga", 0.6654, 0.1675, 0.5619], ["Ga", 0.8323, 0.4997, 0.562], ["Ga", 0.9995, 0.8327, 0.5623], ["Ga", 0.0018, 0.3352, 0.5621], ["N", 0.0, 0.5, 0.5485], ["N", 0.1667, 0.8333, 0.5485], ["N", 0.0, 0.0, 0.5485], ["N", 0.1667, 0.3333, 0.5485], ["N", 0.3333, 0.6667, 0.5485], ["N", 0.3333, 0.1667, 0.5485], ["N", 0.5, 0.5, 0.5485], ["N", 0.6667, 0.8333, 0.5485], ["N", 0.5, 0.0, 0.5485], ["N", 0.6667, 0.3333, 0.5485], ["N", 0.8333, 0.6667, 0.5485], ["N", 0.8333, 0.1667, 0.5485], ["Ga", 0.0, 0.5, 0.5052], ["Ga", 0.1667, 0.8333, 0.5052], ["Ga", 0.0, 0.0, 0.5052], ["Ga", 0.1667, 0.3333, 0.5052], ["Ga", 0.3333, 0.6667, 0.5052], ["Ga", 0.3333, 0.1667, 0.5052], ["Ga", 0.5, 0.5, 0.5052], ["Ga", 0.6667, 0.8333, 0.5052], ["Ga", 0.5, 0.0, 0.5052], ["Ga", 0.6667, 0.3333, 0.5052], ["Ga", 0.8333, 0.6667, 0.5052], ["Ga", 0.8333, 0.1667, 0.5052], ["N", 0.1667, 0.6667, 0.4911], ["N", 0.3333, 1.0, 0.4911], ["N", 0.1667, 0.1667, 0.4911], ["N", 0.3333, 0.5, 0.4911], ["N", 0.5, 0.8333, 0.4911], ["N", 0.5, 0.3333, 0.4911], ["N", 0.6667, 0.6667, 0.4911], ["N", 0.8333, 1.0, 0.4911], ["N", 0.6667, 0.1667, 0.4911], ["N", 0.8333, 0.5, 0.4911], ["N", 0.0, 0.8333, 0.4911], ["N", 1.0, 0.3333, 0.4911], ["Ga", 0.1667, 0.6667, 0.4478], ["Ga", 0.3333, 1.0, 0.4478], ["Ga", 0.1667, 0.1667, 0.4478], ["Ga", 0.3333, 0.5, 0.4478], ["Ga", 0.5, 0.8333, 0.4478], ["Ga", 0.5, 0.3333, 0.4478], ["Ga", 0.6667, 0.6667, 0.4478], ["Ga", 0.8333, 1.0, 0.4478], ["Ga", 0.6667, 0.1667, 0.4478], ["Ga", 0.8333, 0.5, 0.4478], ["Ga", 0.0, 0.8333, 0.4478], ["Ga", 1.0, 0.3333, 0.4478], ["N", 0.0, 0.5, 0.4337], ["N", 0.1667, 0.8333, 0.4337], ["N", 0.0, 0.0, 0.4337], ["N", 0.1667, 0.3333, 0.4337], ["N", 0.3333, 0.6667, 0.4337], ["N", 0.3333, 0.1667, 0.4337], ["N", 0.5, 0.5, 0.4337], ["N", 0.6667, 0.8333, 0.4337], ["N", 0.5, 0.0, 0.4337], ["N", 0.6667, 0.3333, 0.4337], ["N", 0.8333, 0.6667, 0.4337], ["N", 0.8333, 0.1667, 0.4337], ["Ga", 0.0, 0.5, 0.3904], ["Ga", 0.1667, 0.8333, 0.3904], ["Ga", 0.0, 0.0, 0.3904], ["Ga", 0.1667, 0.3333, 0.3904], ["Ga", 0.3333, 0.6667, 0.3904], ["Ga", 0.3333, 0.1667, 0.3904], ["Ga", 0.5, 0.5, 0.3904], ["Ga", 0.6667, 0.8333, 0.3904], ["Ga", 0.5, 0.0, 0.3904], ["Ga", 0.6667, 0.3333, 0.3904], ["Ga", 0.8333, 0.6667, 0.3904], ["Ga", 0.8333, 0.1667, 0.3904], ["N", 0.1667, 0.6667, 0.3763], ["N", 0.3333, 1.0, 0.3763], ["N", 0.1667, 0.1667, 0.3763], ["N", 0.3333, 0.5, 0.3763], ["N", 0.5, 0.8333, 0.3763], ["N", 0.5, 0.3333, 0.3763], ["N", 0.6667, 0.6667, 0.3763], ["N", 0.8333, 1.0, 0.3763], ["N", 0.6667, 0.1667, 0.3763], ["N", 0.8333, 0.5, 0.3763], ["N", 0.0, 0.8333, 0.3763], ["N", 1.0, 0.3333, 0.3763], ["H", 0.3333, 1.0, 0.3538], ["H", 0.1667, 0.1667, 0.3538], ["H", 0.3333, 0.5, 0.3538], ["H", 0.5, 0.8333, 0.3538], ["H", 0.6667, 0.6667, 0.3538], ["H", 0.6667, 0.1667, 0.3538], ["H", 0.8333, 0.5, 0.3538], ["H", 0.0, 0.8333, 0.3538], ["H", 1.0, 0.3333, 0.3538], ["Ga", 0.9966, 0.4971, 0.0001], ["Ga", 0.1648, 0.8343, 0.9996], ["Ga", 0.9968, 0.9983, 0.0011], ["Ga", 0.162, 0.3344, 0.9977], ["Ga", 0.3321, 0.6716, 0.9994], ["Ga", 0.3332, 0.1632, 0.0001], ["Ga", 0.498, 0.5003, 0.9981], ["Ga", 0.662, 0.8353, 0.0018], ["Ga", 0.5008, 0.0018, 0.0027], ["Ga", 0.6664, 0.3358, 0.0004], ["Ga", 0.8283, 0.6713, 0.9995], ["Ga", 0.8314, 0.1677, 0.0007], ["N", 0.1623, 0.665, 0.0135], ["N", 0.3329, 0.9999, 0.0154], ["N", 0.1667, 0.1685, 0.0125], ["N", 0.331, 0.5009, 0.0121], ["N", 0.4971, 0.8333, 0.0161], ["N", 0.4976, 0.3343, 0.0138], ["N", 0.6609, 0.6665, 0.0141], ["N", 0.8301, 0.001, 0.0154], ["N", 0.668, 0.1722, 0.0148], ["N", 0.8321, 0.5044, 0.014], ["N", 0.9957, 0.832, 0.0146], ["N", 0.9984, 0.3329, 0.0148], ["Ga", 0.1663, 0.6666, 0.0568], ["Ga", 0.3331, 0.9999, 0.0578], ["Ga", 0.1669, 0.1675, 0.0565], ["Ga", 0.3332, 0.5002, 0.0561], ["Ga", 0.4996, 0.8329, 0.0581], ["Ga", 0.4998, 0.3338, 0.0569], ["Ga", 0.6659, 0.6662, 0.0571], ["Ga", 0.8328, 0.0002, 0.0578], ["Ga", 0.6675, 0.1678, 0.0576], ["Ga", 0.8335, 0.5009, 0.057], ["Ga", 0.9993, 0.8327, 0.0573], ["Ga", 0.0002, 0.3333, 0.0573], ["N", 0.0, 0.5, 0.0715], ["N", 0.1667, 0.8333, 0.0715], ["N", 0.0, 0.0, 0.0715], ["N", 0.1667, 0.3333, 0.0715], ["N", 0.3333, 0.6667, 0.0715], ["N", 0.3333, 0.1667, 0.0715], ["N", 0.5, 0.5, 0.0715], ["N", 0.6667, 0.8333, 0.0715], ["N", 0.5, 0.0, 0.0715], ["N", 0.6667, 0.3333, 0.0715], ["N", 0.8333, 0.6667, 0.0715], ["N", 0.8333, 0.1667, 0.0715], ["Ga", 0.0, 0.5, 0.1148], ["Ga", 0.1667, 0.8333, 0.1148], ["Ga", 0.0, 0.0, 0.1148], ["Ga", 0.1667, 0.3333, 0.1148], ["Ga", 0.3333, 0.6667, 0.1148], ["Ga", 0.3333, 0.1667, 0.1148], ["Ga", 0.5, 0.5, 0.1148], ["Ga", 0.6667, 0.8333, 0.1148], ["Ga", 0.5, 0.0, 0.1148], ["Ga", 0.6667, 0.3333, 0.1148], ["Ga", 0.8333, 0.6667, 0.1148], ["Ga", 0.8333, 0.1667, 0.1148], ["N", 0.1667, 0.6667, 0.1289], ["N", 0.3333, 1.0, 0.1289], ["N", 0.1667, 0.1667, 0.1289], ["N", 0.3333, 0.5, 0.1289], ["N", 0.5, 0.8333, 0.1289], ["N", 0.5, 0.3333, 0.1289], ["N", 0.6667, 0.6667, 0.1289], ["N", 0.8333, 1.0, 0.1289], ["N", 0.6667, 0.1667, 0.1289], ["N", 0.8333, 0.5, 0.1289], ["N", 0.0, 0.8333, 0.1289], ["N", 1.0, 0.3333, 0.1289], ["Ga", 0.1667, 0.6667, 0.1722], ["Ga", 0.3333, 1.0, 0.1722], ["Ga", 0.1667, 0.1667, 0.1722], ["Ga", 0.3333, 0.5, 0.1722], ["Ga", 0.5, 0.8333, 0.1722], ["Ga", 0.5, 0.3333, 0.1722], ["Ga", 0.6667, 0.6667, 0.1722], ["Ga", 0.8333, 1.0, 0.1722], ["Ga", 0.6667, 0.1667, 0.1722], ["Ga", 0.8333, 0.5, 0.1722], ["Ga", 0.0, 0.8333, 0.1722], ["Ga", 1.0, 0.3333, 0.1722], ["N", 0.0, 0.5, 0.1863], ["N", 0.1667, 0.8333, 0.1863], ["N", 0.0, 0.0, 0.1863], ["N", 0.1667, 0.3333, 0.1863], ["N", 0.3333, 0.6667, 0.1863], ["N", 0.3333, 0.1667, 0.1863], ["N", 0.5, 0.5, 0.1863], ["N", 0.6667, 0.8333, 0.1863], ["N", 0.5, 0.0, 0.1863], ["N", 0.6667, 0.3333, 0.1863], ["N", 0.8333, 0.6667, 0.1863], ["N", 0.8333, 0.1667, 0.1863], ["Ga", 0.0, 0.5, 0.2296], ["Ga", 0.1667, 0.8333, 0.2296], ["Ga", 0.0, 0.0, 0.2296], ["Ga", 0.1667, 0.3333, 0.2296], ["Ga", 0.3333, 0.6667, 0.2296], ["Ga", 0.3333, 0.1667, 0.2296], ["Ga", 0.5, 0.5, 0.2296], ["Ga", 0.6667, 0.8333, 0.2296], ["Ga", 0.5, 0.0, 0.2296], ["Ga", 0.6667, 0.3333, 0.2296], ["Ga", 0.8333, 0.6667, 0.2296], ["Ga", 0.8333, 0.1667, 0.2296], ["N", 0.1667, 0.6667, 0.2437], ["N", 0.3333, 1.0, 0.2437], ["N", 0.1667, 0.1667, 0.2437], ["N", 0.3333, 0.5, 0.2437], ["N", 0.5, 0.8333, 0.2437], ["N", 0.5, 0.3333, 0.2437], ["N", 0.6667, 0.6667, 0.2437], ["N", 0.8333, 1.0, 0.2437], ["N", 0.6667, 0.1667, 0.2437], ["N", 0.8333, 0.5, 0.2437], ["N", 0.0, 0.8333, 0.2437], ["N", 1.0, 0.3333, 0.2437], ["H", 0.3333, 1.0, 0.2663], ["H", 0.1667, 0.1667, 0.2663], ["H", 0.3333, 0.5, 0.2663], ["H", 0.5, 0.8333, 0.2663], ["H", 0.6667, 0.6667, 0.2663], ["H", 0.6667, 0.1667, 0.2663], ["H", 0.8333, 0.5, 0.2663], ["H", 0.0, 0.8333, 0.2663], ["H", 1.0, 0.3333, 0.2663], ["Al", 0.333, 0.3437, 0.8471], ["Ti", 0.0857, 0.9899, 0.8321], ["O", 0.7589, 0.0689, 0.8585], ["O", 0.1175, 0.0802, 0.7185], ["O", 0.4175, 0.0126, 0.7653], ["O", 0.6653, 0.9786, 0.9104], ["O", 0.3687, 0.166, 0.9593], ["O", 0.4985, 0.1939, 0.712], ["O", 0.956, 0.9846, 0.9617], ["O", 0.8109, 0.2864, 0.9043], ["O", 0.9525, 0.4628, 0.9599], ["Ti", 0.6473, 0.6647, 0.9324], ["O", 0.6593, 0.9587, 0.8011], ["Ti", 0.002, 0.1876, 0.7852], ["O", 0.2054, 0.4865, 0.7123], ["O", 0.797, 0.6467, 0.9585], ["Ti", 0.9927, 0.7018, 0.7916], ["O", 0.6505, 0.3566, 0.6611], ["O", 0.7717, 0.9609, 0.7076], ["O", 0.6385, 0.5693, 0.9011], ["O", 0.4936, 0.6944, 0.9159], ["O", 0.1691, 0.8682, 0.9614], ["Al", 0.5154, 0.1975, 0.7541], ["O", 0.316, 0.3328, 0.7051], ["O", 0.1327, 0.349, 0.9579], ["Ti", 0.1891, 0.7403, 0.8458], ["O", 0.3515, 0.4921, 0.8656], ["Al", 0.5037, 0.3264, 0.9438], ["Ti", 0.5783, 0.8548, 0.6957], ["O", 0.1749, 0.0376, 0.9141], ["Ti", 0.6569, 0.3745, 0.8215], ["Ti", 0.1501, 0.299, 0.7207], ["Ti", 0.7635, 0.9152, 0.8785], ["O", 0.5095, 0.6688, 0.7068], ["O", 0.8055, 0.5028, 0.7984], ["Ti", 0.3627, 0.3262, 0.7774], ["O", 0.9779, 0.8014, 0.822], ["O", 0.5019, 0.2933, 0.9069], ["Al", 0.8293, 0.5101, 0.9467], ["Ti", 0.9187, 0.4631, 0.8853], ["O", 0.3467, 0.1961, 0.7493], ["O", 0.3552, 0.7234, 0.9604], ["O", 0.0351, 0.6392, 0.7124], ["O", 0.0378, 0.5832, 0.8536], ["O", 0.5322, 0.006, 0.9631], ["O", 0.6659, 0.5337, 0.7142], ["Al", 0.6947, 0.1267, 0.89], ["O", 0.9822, 0.1945, 0.701], ["O", 0.4315, 0.9523, 0.8251], ["O", 0.8562, 0.0788, 0.7594], ["O", 0.9613, 0.3472, 0.7407], ["Ti", 0.6231, 0.0498, 0.8282], ["O", 0.2815, 0.3341, 0.8108], ["Al", 0.0922, 0.9078, 0.7286], ["O", 0.1687, 0.8261, 0.6592], ["Ti", 0.9442, 0.9969, 0.6943], ["Ti", 0.1162, 0.5693, 0.736], ["O", 0.4201, 0.8797, 0.6961], ["O", 0.7427, 0.4172, 0.8603], ["O", 0.7358, 0.1834, 0.6923], ["Ti", 0.5916, 0.6165, 0.7369], ["O", 0.4922, 0.0589, 0.6569], ["O", 0.4542, 0.4973, 0.7612], ["O", 0.6334, 0.8667, 0.6582], ["Ti", 0.8283, 0.9988, 0.9422], ["O", 0.0324, 0.8182, 0.7619], ["O", 0.344, 0.6473, 0.6584], ["O", 0.5713, 0.9207, 0.7392], ["O", 0.5063, 0.5083, 0.66], ["O", 0.5248, 0.3073, 0.7877], ["O", 0.2074, 0.368, 0.658], ["O", 0.2329, 0.0412, 0.8083], ["O", 0.9657, 0.1441, 0.9128], ["O", 0.0102, 0.5521, 0.7705], ["O", 0.6567, 0.8376, 0.9604], ["O", 0.8129, 0.6458, 0.6596], ["Al", 0.6548, 0.5115, 0.6763], ["O", 0.7012, 0.7689, 0.7579], ["Al", 0.3203, 0.9521, 0.7982], ["O", 0.9485, 0.3041, 0.8003], ["O", 0.7888, 0.8412, 0.9138], ["Al", 0.6901, 0.9188, 0.7655], ["Al", 0.3798, 0.9509, 0.8775], ["O", 0.8398, 0.1608, 0.9596], ["Ti", 0.4435, 0.6666, 0.8777], ["O", 0.2102, 0.9001, 0.8618], ["Al", 0.5966, 0.2011, 0.6814], ["Ti", 0.8549, 0.3674, 0.7777], ["Ti", 0.9933, 0.3294, 0.9347], ["Al", 0.3247, 0.9575, 0.678], ["O", 0.8808, 0.5589, 0.9102], ["O", 0.5085, 0.4872, 0.9566], ["O", 0.1606, 0.2783, 0.7609], ["Ti", 0.3385, 0.509, 0.6795], ["O", 0.6185, 0.7748, 0.8601], ["O", 0.9644, 0.8343, 0.7005], ["O", 0.0656, 0.4505, 0.9043], ["O", 0.9875, 0.5454, 0.6575], ["O", 0.9507, 0.9598, 0.8677], ["O", 0.546, 0.0902, 0.8698], ["Ti", 0.0839, 0.0948, 0.893], ["Al", 0.2756, 0.0, 0.9384], ["Ti", 0.8255, 0.1757, 0.7239], ["O", 0.6902, 0.2326, 0.8133], ["O", 0.2605, 0.9537, 0.7155], ["Ti", 0.9952, 0.6876, 0.6777], ["O", 0.3467, 0.7652, 0.8689], ["O", 0.3018, 0.1142, 0.6677], ["Ti", 0.4822, 0.8634, 0.9392], ["O", 0.5098, 0.3792, 0.8463], ["O", 0.7046, 0.2462, 0.7531], ["O", 0.3721, 0.9376, 0.9164], ["O", 0.9993, 0.0639, 0.8104], ["O", 0.2692, 0.7224, 0.7461], ["Al", 0.3162, 0.1676, 0.7092], ["O", 0.6683, 0.3602, 0.9591], ["Al", 0.3947, 0.8939, 0.7356], ["O", 0.963, 0.0083, 0.6564], ["O", 0.1988, 0.1801, 0.861], ["O", 0.1852, 0.7687, 0.8044], ["Al", 0.6021, 0.4147, 0.8811]]}, "structure_after_r2scan": {"lattice_angstrom": [[9.567, 5.524, 0.0], [-9.567, 5.524, 0.0], [0.0, 0.0, 45.253]], "sites_fractional": [["Ga", 0.9983, 0.5039, 0.6196], ["Ga", 0.168, 0.8313, 0.6183], ["Ga", 0.999, 0.0005, 0.6181], ["Ga", 0.1718, 0.3358, 0.6199], ["Ga", 0.3335, 0.6655, 0.6195], ["Ga", 0.3281, 0.1597, 0.6269], ["Ga", 0.4972, 0.4997, 0.6195], ["Ga", 0.6615, 0.835, 0.6202], ["Ga", 0.501, 0.0043, 0.619], ["Ga", 0.6652, 0.3382, 0.6201], ["Ga", 0.8295, 0.6656, 0.6192], ["Ga", 0.8347, 0.1662, 0.6138], ["N", 0.1673, 0.6652, 0.6049], ["N", 0.3313, 0.0018, 0.6061], ["N", 0.1694, 0.1665, 0.6069], ["N", 0.3351, 0.5013, 0.6041], ["N", 0.4966, 0.8366, 0.6052], ["N", 0.4928, 0.3274, 0.6075], ["N", 0.665, 0.6696, 0.606], ["N", 0.83, 0.9985, 0.6044], ["N", 0.6702, 0.1724, 0.606], ["N", 0.8298, 0.4996, 0.6047], ["N", 0.9989, 0.8316, 0.6061], ["N", 0.0017, 0.3357, 0.6069], ["Ga", 0.1676, 0.6668, 0.5623], ["Ga", 0.3327, 0.0014, 0.5632], ["Ga", 0.1691, 0.1672, 0.5636], ["Ga", 0.3342, 0.5007, 0.5621], ["Ga", 0.4991, 0.8334, 0.5626], ["Ga", 0.4973, 0.3314, 0.5639], ["Ga", 0.6662, 0.6669, 0.5628], ["Ga", 0.8325, 0.9983, 0.5615], ["Ga", 0.6659, 0.1677, 0.562], ["Ga", 0.8326, 0.4998, 0.5623], ["Ga", 0.9998, 0.8325, 0.5626], ["Ga", 0.0022, 0.3354, 0.5624], ["N", 0.0, 0.5, 0.5485], ["N", 0.1667, 0.8333, 0.5485], ["N", 0.0, 0.0, 0.5485], ["N", 0.1667, 0.3333, 0.5485], ["N", 0.3333, 0.6667, 0.5485], ["N", 0.3333, 0.1667, 0.5485], ["N", 0.5, 0.5, 0.5485], ["N", 0.6667, 0.8333, 0.5485], ["N", 0.5, 0.0, 0.5485], ["N", 0.6667, 0.3333, 0.5485], ["N", 0.8333, 0.6667, 0.5485], ["N", 0.8333, 0.1667, 0.5485], ["Ga", 0.0, 0.5, 0.5052], ["Ga", 0.1667, 0.8333, 0.5052], ["Ga", 0.0, 0.0, 0.5052], ["Ga", 0.1667, 0.3333, 0.5052], ["Ga", 0.3333, 0.6667, 0.5052], ["Ga", 0.3333, 0.1667, 0.5052], ["Ga", 0.5, 0.5, 0.5052], ["Ga", 0.6667, 0.8333, 0.5052], ["Ga", 0.5, 0.0, 0.5052], ["Ga", 0.6667, 0.3333, 0.5052], ["Ga", 0.8333, 0.6667, 0.5052], ["Ga", 0.8333, 0.1667, 0.5052], ["N", 0.1667, 0.6667, 0.4911], ["N", 0.3333, 1.0, 0.4911], ["N", 0.1667, 0.1667, 0.4911], ["N", 0.3333, 0.5, 0.4911], ["N", 0.5, 0.8333, 0.4911], ["N", 0.5, 0.3333, 0.4911], ["N", 0.6667, 0.6667, 0.4911], ["N", 0.8333, 1.0, 0.4911], ["N", 0.6667, 0.1667, 0.4911], ["N", 0.8333, 0.5, 0.4911], ["N", 0.0, 0.8333, 0.4911], ["N", 1.0, 0.3333, 0.4911], ["Ga", 0.1667, 0.6667, 0.4478], ["Ga", 0.3333, 1.0, 0.4478], ["Ga", 0.1667, 0.1667, 0.4478], ["Ga", 0.3333, 0.5, 0.4478], ["Ga", 0.5, 0.8333, 0.4478], ["Ga", 0.5, 0.3333, 0.4478], ["Ga", 0.6667, 0.6667, 0.4478], ["Ga", 0.8333, 1.0, 0.4478], ["Ga", 0.6667, 0.1667, 0.4478], ["Ga", 0.8333, 0.5, 0.4478], ["Ga", 0.0, 0.8333, 0.4478], ["Ga", 1.0, 0.3333, 0.4478], ["N", 0.0, 0.5, 0.4337], ["N", 0.1667, 0.8333, 0.4337], ["N", 0.0, 0.0, 0.4337], ["N", 0.1667, 0.3333, 0.4337], ["N", 0.3333, 0.6667, 0.4337], ["N", 0.3333, 0.1667, 0.4337], ["N", 0.5, 0.5, 0.4337], ["N", 0.6667, 0.8333, 0.4337], ["N", 0.5, 0.0, 0.4337], ["N", 0.6667, 0.3333, 0.4337], ["N", 0.8333, 0.6667, 0.4337], ["N", 0.8333, 0.1667, 0.4337], ["Ga", 0.0, 0.5, 0.3904], ["Ga", 0.1667, 0.8333, 0.3904], ["Ga", 0.0, 0.0, 0.3904], ["Ga", 0.1667, 0.3333, 0.3904], ["Ga", 0.3333, 0.6667, 0.3904], ["Ga", 0.3333, 0.1667, 0.3904], ["Ga", 0.5, 0.5, 0.3904], ["Ga", 0.6667, 0.8333, 0.3904], ["Ga", 0.5, 0.0, 0.3904], ["Ga", 0.6667, 0.3333, 0.3904], ["Ga", 0.8333, 0.6667, 0.3904], ["Ga", 0.8333, 0.1667, 0.3904], ["N", 0.1667, 0.6667, 0.3763], ["N", 0.3333, 1.0, 0.3763], ["N", 0.1667, 0.1667, 0.3763], ["N", 0.3333, 0.5, 0.3763], ["N", 0.5, 0.8333, 0.3763], ["N", 0.5, 0.3333, 0.3763], ["N", 0.6667, 0.6667, 0.3763], ["N", 0.8333, 1.0, 0.3763], ["N", 0.6667, 0.1667, 0.3763], ["N", 0.8333, 0.5, 0.3763], ["N", 0.0, 0.8333, 0.3763], ["N", 1.0, 0.3333, 0.3763], ["H", 0.3333, 1.0, 0.3538], ["H", 0.1667, 0.1667, 0.3538], ["H", 0.3333, 0.5, 0.3538], ["H", 0.5, 0.8333, 0.3538], ["H", 0.6667, 0.6667, 0.3538], ["H", 0.6667, 0.1667, 0.3538], ["H", 0.8333, 0.5, 0.3538], ["H", 0.0, 0.8333, 0.3538], ["H", 1.0, 0.3333, 0.3538], ["Ga", 0.9998, 0.4957, 0.0004], ["Ga", 0.1679, 0.8339, 0.9998], ["Ga", 0.9996, 0.9976, 0.0017], ["Ga", 0.1652, 0.3333, 0.9984], ["Ga", 0.3353, 0.6708, 0.9996], ["Ga", 0.3364, 0.1621, 0.0002], ["Ga", 0.5005, 0.4987, 0.9981], ["Ga", 0.6648, 0.8339, 0.0018], ["Ga", 0.5032, 0.0005, 0.0027], ["Ga", 0.6695, 0.335, 0.0005], ["Ga", 0.8317, 0.6694, 0.9997], ["Ga", 0.8343, 0.1664, 0.0006], ["N", 0.1654, 0.6641, 0.0135], ["N", 0.3359, 0.9993, 0.0155], ["N", 0.1699, 0.1676, 0.0127], ["N", 0.3342, 0.5002, 0.0122], ["N", 0.5002, 0.8326, 0.0161], ["N", 0.5007, 0.3335, 0.0138], ["N", 0.664, 0.6652, 0.0139], ["N", 0.8325, 0.9999, 0.0154], ["N", 0.6708, 0.171, 0.0147], ["N", 0.8352, 0.5031, 0.0141], ["N", 0.9988, 0.8309, 0.0146], ["N", 0.0009, 0.3316, 0.0149], ["Ga", 0.1666, 0.6665, 0.0568], ["Ga", 0.3335, 0.9999, 0.0578], ["Ga", 0.1675, 0.1674, 0.0567], ["Ga", 0.3337, 0.5002, 0.0562], ["Ga", 0.4999, 0.8329, 0.0582], ["Ga", 0.5001, 0.3337, 0.057], ["Ga", 0.6662, 0.6661, 0.0571], ["Ga", 0.8329, 0.0001, 0.0578], ["Ga", 0.6677, 0.1677, 0.0576], ["Ga", 0.8339, 0.5008, 0.0571], ["Ga", 0.9997, 0.8324, 0.0573], ["Ga", 0.0003, 0.3331, 0.0574], ["N", 0.0, 0.5, 0.0715], ["N", 0.1667, 0.8333, 0.0715], ["N", 0.0, 0.0, 0.0715], ["N", 0.1667, 0.3333, 0.0715], ["N", 0.3333, 0.6667, 0.0715], ["N", 0.3333, 0.1667, 0.0715], ["N", 0.5, 0.5, 0.0715], ["N", 0.6667, 0.8333, 0.0715], ["N", 0.5, 0.0, 0.0715], ["N", 0.6667, 0.3333, 0.0715], ["N", 0.8333, 0.6667, 0.0715], ["N", 0.8333, 0.1667, 0.0715], ["Ga", 0.0, 0.5, 0.1148], ["Ga", 0.1667, 0.8333, 0.1148], ["Ga", 0.0, 0.0, 0.1148], ["Ga", 0.1667, 0.3333, 0.1148], ["Ga", 0.3333, 0.6667, 0.1148], ["Ga", 0.3333, 0.1667, 0.1148], ["Ga", 0.5, 0.5, 0.1148], ["Ga", 0.6667, 0.8333, 0.1148], ["Ga", 0.5, 0.0, 0.1148], ["Ga", 0.6667, 0.3333, 0.1148], ["Ga", 0.8333, 0.6667, 0.1148], ["Ga", 0.8333, 0.1667, 0.1148], ["N", 0.1667, 0.6667, 0.1289], ["N", 0.3333, 1.0, 0.1289], ["N", 0.1667, 0.1667, 0.1289], ["N", 0.3333, 0.5, 0.1289], ["N", 0.5, 0.8333, 0.1289], ["N", 0.5, 0.3333, 0.1289], ["N", 0.6667, 0.6667, 0.1289], ["N", 0.8333, 1.0, 0.1289], ["N", 0.6667, 0.1667, 0.1289], ["N", 0.8333, 0.5, 0.1289], ["N", 0.0, 0.8333, 0.1289], ["N", 1.0, 0.3333, 0.1289], ["Ga", 0.1667, 0.6667, 0.1722], ["Ga", 0.3333, 1.0, 0.1722], ["Ga", 0.1667, 0.1667, 0.1722], ["Ga", 0.3333, 0.5, 0.1722], ["Ga", 0.5, 0.8333, 0.1722], ["Ga", 0.5, 0.3333, 0.1722], ["Ga", 0.6667, 0.6667, 0.1722], ["Ga", 0.8333, 1.0, 0.1722], ["Ga", 0.6667, 0.1667, 0.1722], ["Ga", 0.8333, 0.5, 0.1722], ["Ga", 0.0, 0.8333, 0.1722], ["Ga", 1.0, 0.3333, 0.1722], ["N", 0.0, 0.5, 0.1863], ["N", 0.1667, 0.8333, 0.1863], ["N", 0.0, 0.0, 0.1863], ["N", 0.1667, 0.3333, 0.1863], ["N", 0.3333, 0.6667, 0.1863], ["N", 0.3333, 0.1667, 0.1863], ["N", 0.5, 0.5, 0.1863], ["N", 0.6667, 0.8333, 0.1863], ["N", 0.5, 0.0, 0.1863], ["N", 0.6667, 0.3333, 0.1863], ["N", 0.8333, 0.6667, 0.1863], ["N", 0.8333, 0.1667, 0.1863], ["Ga", 0.0, 0.5, 0.2296], ["Ga", 0.1667, 0.8333, 0.2296], ["Ga", 0.0, 0.0, 0.2296], ["Ga", 0.1667, 0.3333, 0.2296], ["Ga", 0.3333, 0.6667, 0.2296], ["Ga", 0.3333, 0.1667, 0.2296], ["Ga", 0.5, 0.5, 0.2296], ["Ga", 0.6667, 0.8333, 0.2296], ["Ga", 0.5, 0.0, 0.2296], ["Ga", 0.6667, 0.3333, 0.2296], ["Ga", 0.8333, 0.6667, 0.2296], ["Ga", 0.8333, 0.1667, 0.2296], ["N", 0.1667, 0.6667, 0.2437], ["N", 0.3333, 1.0, 0.2437], ["N", 0.1667, 0.1667, 0.2437], ["N", 0.3333, 0.5, 0.2437], ["N", 0.5, 0.8333, 0.2437], ["N", 0.5, 0.3333, 0.2437], ["N", 0.6667, 0.6667, 0.2437], ["N", 0.8333, 1.0, 0.2437], ["N", 0.6667, 0.1667, 0.2437], ["N", 0.8333, 0.5, 0.2437], ["N", 0.0, 0.8333, 0.2437], ["N", 1.0, 0.3333, 0.2437], ["H", 0.3333, 1.0, 0.2663], ["H", 0.1667, 0.1667, 0.2663], ["H", 0.3333, 0.5, 0.2663], ["H", 0.5, 0.8333, 0.2663], ["H", 0.6667, 0.6667, 0.2663], ["H", 0.6667, 0.1667, 0.2663], ["H", 0.8333, 0.5, 0.2663], ["H", 0.0, 0.8333, 0.2663], ["H", 1.0, 0.3333, 0.2663], ["Al", 0.3442, 0.3373, 0.8477], ["Ti", 0.0963, 0.9869, 0.8323], ["O", 0.7715, 0.0638, 0.8589], ["O", 0.1272, 0.0791, 0.7193], ["O", 0.4283, 0.0126, 0.7661], ["O", 0.6763, 0.9734, 0.9105], ["O", 0.3759, 0.1623, 0.9597], ["O", 0.5085, 0.1927, 0.7124], ["O", 0.963, 0.9797, 0.9623], ["O", 0.822, 0.2824, 0.9048], ["O", 0.9579, 0.4579, 0.9602], ["Ti", 0.6573, 0.6598, 0.9324], ["O", 0.669, 0.9534, 0.8017], ["Ti", 0.0093, 0.1834, 0.7854], ["O", 0.2138, 0.4834, 0.713], ["O", 0.8041, 0.6431, 0.9585], ["Ti", 0.005, 0.6999, 0.792], ["O", 0.6574, 0.356, 0.6615], ["O", 0.7798, 0.9534, 0.708], ["O", 0.6503, 0.5613, 0.9017], ["O", 0.5044, 0.689, 0.9162], ["O", 0.1806, 0.863, 0.9614], ["Al", 0.5257, 0.1979, 0.7547], ["O", 0.3255, 0.3325, 0.7055], ["O", 0.1381, 0.3439, 0.9584], ["Ti", 0.2029, 0.733, 0.8458], ["O", 0.3626, 0.4828, 0.8672], ["Al", 0.5099, 0.3227, 0.9439], ["Ti", 0.5869, 0.8539, 0.6962], ["O", 0.1857, 0.0337, 0.9144], ["Ti", 0.6689, 0.3705, 0.8221], ["Ti", 0.1586, 0.2952, 0.7218], ["Ti", 0.7745, 0.9079, 0.8785], ["O", 0.5145, 0.6678, 0.7074], ["O", 0.8203, 0.4986, 0.7991], ["Ti", 0.3759, 0.3273, 0.7781], ["O", 0.9887, 0.7985, 0.8222], ["O", 0.5081, 0.2865, 0.9072], ["Al", 0.8365, 0.5063, 0.9465], ["Ti", 0.9322, 0.46, 0.8856], ["O", 0.3572, 0.1959, 0.7498], ["O", 0.3647, 0.7173, 0.9604], ["O", 0.0479, 0.6423, 0.7128], ["O", 0.0492, 0.5775, 0.8534], ["O", 0.5363, 0.0004, 0.9633], ["O", 0.673, 0.5319, 0.7145], ["Al", 0.7078, 0.1218, 0.8903], ["O", 0.9891, 0.1907, 0.7029], ["O", 0.441, 0.9465, 0.8263], ["O", 0.8625, 0.0756, 0.7596], ["O", 0.9692, 0.3458, 0.7414], ["Ti", 0.6335, 0.0447, 0.8291], ["O", 0.2954, 0.3352, 0.8115], ["Al", 0.1029, 0.9071, 0.7291], ["O", 0.1763, 0.8257, 0.6597], ["Ti", 0.9531, 0.996, 0.6948], ["Ti", 0.1302, 0.5719, 0.7365], ["O", 0.4297, 0.8806, 0.6964], ["O", 0.7534, 0.4119, 0.8608], ["O", 0.7448, 0.1806, 0.6925], ["Ti", 0.5979, 0.6148, 0.7371], ["O", 0.4999, 0.0588, 0.6572], ["O", 0.4604, 0.4985, 0.7615], ["O", 0.6399, 0.8629, 0.6586], ["Ti", 0.837, 0.995, 0.9423], ["O", 0.0439, 0.8177, 0.7622], ["O", 0.347, 0.6447, 0.659], ["O", 0.5839, 0.9263, 0.7392], ["O", 0.5119, 0.5073, 0.6604], ["O", 0.5381, 0.31, 0.7877], ["O", 0.211, 0.3641, 0.6587], ["O", 0.2479, 0.041, 0.8098], ["O", 0.9754, 0.1383, 0.913], ["O", 0.026, 0.5514, 0.7709], ["O", 0.6642, 0.8353, 0.9604], ["O", 0.8186, 0.6457, 0.6602], ["Al", 0.6606, 0.5106, 0.6767], ["O", 0.7072, 0.7659, 0.7584], ["Al", 0.3319, 0.9499, 0.7991], ["O", 0.9571, 0.3003, 0.801], ["O", 0.7989, 0.8363, 0.9141], ["Al", 0.6976, 0.9163, 0.7658], ["Al", 0.3922, 0.9441, 0.8774], ["O", 0.8462, 0.1559, 0.9597], ["Ti", 0.4555, 0.6594, 0.878], ["O", 0.2203, 0.8897, 0.8623], ["Al", 0.6065, 0.2003, 0.6817], ["Ti", 0.8686, 0.3669, 0.7779], ["Ti", 0.0001, 0.3255, 0.9353], ["Al", 0.3332, 0.9578, 0.6783], ["O", 0.8945, 0.5567, 0.9103], ["O", 0.5152, 0.4837, 0.9566], ["O", 0.1699, 0.2778, 0.7618], ["Ti", 0.3431, 0.5064, 0.68], ["O", 0.63, 0.7667, 0.8602], ["O", 0.9753, 0.8345, 0.701], ["O", 0.0763, 0.4472, 0.9048], ["O", 0.9934, 0.5435, 0.6581], ["O", 0.9625, 0.953, 0.868], ["O", 0.559, 0.0851, 0.8703], ["Ti", 0.094, 0.0898, 0.8933], ["Al", 0.2871, 0.9952, 0.9384], ["Ti", 0.8305, 0.175, 0.7253], ["O", 0.6972, 0.2261, 0.814], ["O", 0.2715, 0.9545, 0.716], ["Ti", 0.0031, 0.687, 0.6783], ["O", 0.3603, 0.759, 0.8693], ["O", 0.3088, 0.1135, 0.6682], ["Ti", 0.4912, 0.8583, 0.9395], ["O", 0.5202, 0.3712, 0.8468], ["O", 0.7151, 0.245, 0.7534], ["O", 0.3824, 0.9327, 0.9162], ["O", 0.01, 0.0623, 0.8106], ["O", 0.2832, 0.7243, 0.7465], ["Al", 0.3263, 0.1679, 0.7098], ["O", 0.6749, 0.3584, 0.9591], ["Al", 0.4056, 0.8971, 0.7357], ["O", 0.9697, 0.0096, 0.6568], ["O", 0.2093, 0.1738, 0.8611], ["O", 0.197, 0.7671, 0.8045], ["Al", 0.6119, 0.4066, 0.8815]]}, "definitions": "The barrier for holes is the channel's valence edge less the insulator's, and that for electrons is the insulator's conduction edge less the channel's. By our own rule, the glass's valence edge passes over one filled level for every 20 anions, which in oxides usually puts it 0.2 to 0.7 eV under the highest, and with nitrogen can put it further. Its conduction edge passes over up to as many empty levels that are spread over fewer than ten atoms.", "run_times": ["r²SCAN and HSE06 on the channel's crystal (4 atoms): 11 s on 16 vCPUs (Intel Xeon).", "melt, quench and vibrations of the glass with PET-MAD, 6 runs (112 atoms): 2,667 to 2,996 s each on 4 vCPUs (AMD EPYC).", "r²SCAN relaxation of the glass in the DFT code, 6 runs (112 atoms): 187 to 575 s each on 16 vCPUs (AMD EPYC, Intel Xeon).", "levels of the glass in the DFT code, once with HSE06 and twice with dielectric-dependent PBE0, 6 runs (112 atoms): 313 to 1,207 s each on 16 vCPUs (AMD EPYC, Intel Xeon).", "melt and quench of the insulator on the channel with PET-MAD, 10 runs (289 atoms): 1,029 to 2,101 s each on 16 vCPUs (AMD EPYC, Intel Xeon).", "r²SCAN relaxation of the stack in the DFT code, 10 runs (379 atoms): 300 to 1,077 s each on 16 vCPUs (AMD EPYC, Intel Xeon)."]}